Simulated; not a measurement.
{"formula": "BaIn2Al2", "space_group": "P4/nmm", "property": "relaxed structure and formation energy", "method": {"name": "r²SCAN", "program": "dft", "known_error": "On alloys and other crystals with few anions or none in our tests, it missed measured formation enthalpies by 0.05 eV per atom and volumes by 1.5% on average. Its competing phases and elements may have used any of our builds. Put on one zero, their energies agreed within 0.13 meV per atom in nine of ten, but about one magnetic run in fifty ended in another state."}, "notes": ["A learned potential took the relaxation's first steps, and DFT finished it. No distortion of lower symmetry was looked for, except any that an order of spins or orbitals brings, so the crystal may be unstable against one.", "The hull is built from a list of measured and predicted phases of these elements, in the same method. Most of those were relaxed by a learned potential and then loosely by DFT, which in a few left the potential's cell as it was.", "The states at the Fermi level are averaged over about 0.1 eV.", "A label such as In1 counts that element's sites, in the structure's order.", "The formation energy is relative to bcc Ba, tetragonal In and fcc Al."], "structure": {"origin_choice": 2, "cell": {"a": 4.79, "c": 11.624}, "sites": [["Ba", "2c", 0.25, 0.25, 0.2515], ["In", "2a", 0.75, 0.25, 0], ["In", "2c", 0.25, 0.25, 0.631], ["Al", "2b", 0.75, 0.25, 0.5], ["Al", "2c", 0.25, 0.25, 0.8671]], "relaxed_in": "r²SCAN", "before_relaxation": {"source": "a calculated one from the Alexandria database", "space_group": "P4/nmm", "origin_choice": 2, "cell": {"a": 4.794, "c": 11.785}, "sites": [["Ba", "2c", 0.25, 0.25, 0.2516], ["In", "2a", 0.75, 0.25, 0], ["In", "2c", 0.25, 0.25, 0.6309], ["Al", "2b", 0.75, 0.25, 0.5], ["Al", "2c", 0.25, 0.25, 0.8664]]}}, "values": {"formation_energy_eV_per_atom": -0.378, "energy_above_hull_meV_per_atom": 18, "cohesive_energy_eV_per_atom": 3.18, "band_gap_eV": 0.0, "states_at_fermi_level_per_eV_per_atom": 0.22, "unenhanced_sommerfeld_coefficient_mJ_per_K2_per_mol_of_atoms": 0.52, "density_g_per_cm3": 5.24, "volume_Å3_per_atom": 26.67, "magnetic_order": "none", "dimensions_of_bonding": 3, "is_polar": false, "nearest_neighbours_Å": {"In–Al": 2.74, "Ba–In": 3.65}, "neighbours": {"Ba": "8 In (4 at 3.65 and 4 at 3.78 Å) and 8 Al (4 at 3.66 and 4 at 3.75 Å)", "In1": "4 Al at 2.85 Å, 4 In at 3.39 Å and 4 Ba at 3.78 Å [distorted cuboctahedron]", "In2": "5 Al (1 at 2.74 and 4 at 2.84 Å) and 4 Ba at 3.65 Å", "Al1": "4 In at 2.84 Å, 4 Al at 3.39 Å and 4 Ba at 3.75 Å", "Al2": "5 In (1 at 2.74 and 4 at 2.85 Å) and 4 Ba at 3.66 Å"}, "lowest_mixture_of_other_formulas": [{"formula": "BaAl4", "space_group": "I4/mmm", "share_of_atoms": 0.5, "formation_energy_eV_per_atom": -0.28, "structure_is_from": "the Materials Project"}, {"formula": "BaIn4", "space_group": "I4/mmm", "share_of_atoms": 0.5, "formation_energy_eV_per_atom": -0.513, "structure_is_from": "the Materials Project"}], "energy_above_that_mixture_meV_per_atom": 18}, "notes_on_the_results": {"notes": ["Another structure of this formula, one from OQMD in space group I4/mmm, lies 11 meV per atom below the crystal. That structure has a formation energy of −0.389 eV per atom and 26.7 Å³ per atom, and is listed with 5 atoms in its primitive cell. On its own mesh of k-points, that structure's gap is zero in r²SCAN.", "No moments survive from a start with parallel spins.", "Its electrons could fill whole bands, but these overlap the next by at least 0.71 eV."]}, "run_times": {"relaxation_and_ground_state": ["The learned potential PET-MAD, first guess at the structure, which DFT may not use (10 atoms): 9 s on 4 vCPUs (Intel Xeon).", "r²SCAN single point, 4 runs (10 atoms): from 13 s (128 k-points, light settings) to 22 s (128 k-points, spin-polarised, light settings) on 4 vCPUs (Intel Xeon), summing to 71 s.", "r²SCAN relaxation, 2 runs (10 atoms): 9 s (144 k-points, 5 steps) and 9 s (384 k-points, 4 steps) on 16 vCPUs (AMD EPYC).", "r²SCAN single point with band energies, 2 runs (10 atoms, 192 k-points): 8 s (bands at 272 k-points) and 9 s (bands at 104 k-points) on 16 vCPUs (AMD EPYC).", "r²SCAN single point with band energies, 2 runs (10 atoms, 192 k-points): 26 s (bands at 47 k-points) and 29 s (bands at 40 k-points) on 4 vCPUs (Intel Xeon).", "Together these used 18 vCPU-minutes."]}}